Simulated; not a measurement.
{"formula": "InGa2N3", "space_group": "Cmc2_1", "property": "large polarons", "method": {"name": "r²SCAN, by Fröhlich's model and Feynman's solution of it, from the band masses, the Born charges and the vibrations at Γ", "program": "dft", "known_error": "In our tests on six simple semiconductors and halides, the electrons' coupling lay within 20% of the value that follows from measurements in five (listed by Devreese, arXiv:cond-mat/0004497) and was half of it in CuCl (whose measured phonon we took from memory), and holes, edges of d or f bands and compounds of Pb, Bi or Po weren't tested."}, "notes": ["Spin–orbit coupling is left out. Where an edge is made of the levels of In, other than s levels, it can change that carrier's mass severalfold, and the other values change with the mass.", "Masses are in electron masses, at the polar phonons' energy from each band edge, and α is the Fröhlich coupling. The model leaves out short-range forces, which can trap a carrier whatever its α.", "The remaining notes are on the crystal's structure and ground state.", "The gap in r²SCAN is typically 20 to 30% too narrow, by our tests."], "caution": "Some of these results are doubtful; see the notes after them.", "structure": {"cell": {"a": 9.919, "b": 5.72, "c": 5.335}, "sites": [["In", "4a", 0, 0.1751, 0], ["Ga", "8b", 0.1705, 0.3366, 0.4968], ["N", "4a", 0, 0.1926, 0.5935], ["N", "8b", 0.1804, 0.3467, 0.1304]], "relaxed_in": "r²SCAN", "starting_structure": "a calculated one from the Materials Project"}, "values": {"electron_frohlich_coupling": 0.351, "electron_polaron_binding_meV": 29, "electron_polaron_mass_m_e": 0.15, "hole_frohlich_coupling": 1.07, "hole_polaron_binding_meV": 89, "hole_polaron_mass_m_e": 1.8, "mean_longitudinal_polar_phonon_meV": 82}, "ground_state": {"method": "r²SCAN", "program": "dft", "energy_above_hull_meV_per_atom": 12, "magnetic_order": "none"}, "notes_on_the_results": {"notes": ["ε∞ is 6.14 and ε₀ is 11.1, and 1/ε∞ − 1/ε₀, as a mean over directions, is 0.0728. The longitudinal polar modes that screen most lie at about 84 meV.", "Electrons, at Γ: the conductivity mass is 0.14, and α uses ⟨√m⟩² = 0.14. Summed over the polar modes, α is 0.35, and with a mean phonon of 82 meV the length √(ħ/2mω) is 18.3 Å. The polaron is bound by 28.9 meV, and its mass is 0.15.", "Holes, at Γ: the conductivity mass is 1.5, and α uses ⟨√m⟩² = 1.3, over 3 bands. Summed over the polar modes, α is 1.07, and with a mean phonon of 82 meV the length √(ħ/2mω) is 6.0 Å. The polaron is bound by 89.4 meV, and its mass is 1.8. By direction and band, the masses run from about 0.12 to 2.2 or more, so one mass stands for them only roughly.", "With so narrow a calculated gap, ε∞ and a light band's mass can be far off, and the polarons' values with them."]}, "run_times": {"this_property": ["r²SCAN DFPT Γ-point phonons, permittivity and Born charges with their ground state (12 atoms, 144 k-points, 576-point k-mesh for the density and further k-points of its own for the field's response): 6.2 min on 4 vCPUs (AMD EPYC).", "r²SCAN single point with band energies (12 atoms, 72 k-points, bands at 56 k-points): 22 s on 4 vCPUs (AMD EPYC).", "Together these used 26 vCPU-minutes."]}}